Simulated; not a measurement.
{"fragment": "MoO2Cl", "formula": "MoO2Cl", "face": "hexagonal MoSi₂(10-11)", "about": "Part of a network of reactions for the thermal atomic layer deposition of MoSi2 on itself. The slab was cut from the crystal at rev-vdW-DF2's lattice (a = 4.612, c = 6.600 Å), and is 6.8 Å thick, with its lowest 45% of atoms held and Si outermost. In rev-vdW-DF2 it had the lowest surface energy, by only 0.7%, of 24 endings of 6 low-index faces that aren't polar, each in its smallest cell, at chemical potentials midway between those of the film's equilibria with its two neighbouring solids. In rev-vdW-DF2's tests of this slab with Cl, CO and an adatom, a finer k-mesh than the energies' moved an energy of adsorption by up to 0.02 eV (1.5%), a wider cell (where the site was the same) by 0.02 eV (1.3%), and more held layers by 0.03 eV (2.0%), where the percentages are of those energies' mean size. The solid MoSi2 of a cycle's reactions is the usual form, against which this one's static energy is +0.028 eV an atom in rev-vdW-DF2. The film is taken to be this form of the crystal, though it may grow in another, or be amorphous.", "method": "Plane-wave PAW DFT. rev-vdW-DF2 made the structures and vibrations, from starts that learned potentials proposed, and r²SCAN+rVV10, optB88-vdW and RPBE are single points on those structures. optB88-vdW is close kin to rev-vdW-DF2, so their agreement shows little, and RPBE has no dispersion, so it binds large fragments too weakly. A star marks what is adsorbed. Each fragment is alone in its cell on a clean face, where a film that grows is crowded and rough. Energies are electronic, with no zero-point energy unless they say so. The slab is Mo18Si42, with its lowest 27 atoms held, in a cell of 1.07 nm² by 22.5 Å, with a dipole correction. Its k-mesh is 2×2 shifted for structures and 3×3 for energies, which are extrapolated from a Gaussian smearing of 0.2 eV. Each energy had a search for lower electronic states. rev-vdW-DF2's also tested for a magnet, and the other methods have spin only where it found one. Free molecules and solids were relaxed in rev-vdW-DF2 too, in cells and meshes of their own, and each method has one cutoff for them and the slab. Atoms count as bonded within 1.22 times the sum of their covalent radii plus 0.1 Å, and hollows of different stacking aren't told apart. Wavenumbers are with the slab held still, so by the reduced mass the stretch of a bond to one of its atoms is too low, by up to about half where that atom is much the lighter.", "search": "The learned potential PET-MAD relaxed 112 starts, which were made by docking it at random sites. It then tried 64 changes to the lowest. Another learned potential relaxed 144 more starts. DFT relaxed 5 of the proposed structures.", "known_errors": ["Against 9 binding energies of H, O and small molecules on Ru, Rh and Ir, derived from measurements, the mean absolute error was 0.33 eV (29% of the mean size) in rev-vdW-DF2, 0.49 (43%) in r²SCAN+rVV10, 0.33 (29%) in optB88-vdW and 0.29 (25%) in RPBE. In rev-vdW-DF2, all of them were too strong. RPBE's error is mostly that of NH₃ and two alkanes, which it binds too weakly or not at all. In rev-vdW-DF2, 7 differences between them of over 0.2 eV (0.61 on average) were 25% off, and 100% had the right sign. So rev-vdW-DF2 missed our pass mark (0.2 eV and 25%, with differences under 50% off and 85% right in sign). Trends between faces are barely tested. No measured case had a halogen, a precursor or a large ligand, or was on Mo or a compound.", "In all 26 whole reactions that were checked against tabulated enthalpies (of metal halides, carbonyls and RuO₄), all four methods put the way from the gaseous precursor to the film too far uphill, by a mean 1.6 to 1.9 eV a molecule (47% to 57% of the mean size). Their spread doesn't show this error, and how it's shared among the steps is unknown.", "A random 75 early fragments were searched again, about three times as hard and from another seed. In rev-vdW-DF2 that found a state over 0.1 eV lower (3% of a mean formation energy) in 6 of them, by at most 0.8 eV. The larger ones among them had had about 50 to 65 starts on PET-MAD, where later ones have 112."], "first_starts_that_became_something_else_on_PET-MAD": {"MoO2* + Cl*": 6, "MoOCl* + O*": 2, "MoO* + Cl* + O*": 1}, "adsorption_energy_eV": {"reaction": "MoO2Cl(g) → MoO2Cl*", "unpaired_electrons_in_the_gas": 1, "rev-vdW-DF2": -4.77, "r²SCAN+rVV10": -5.12, "optB88-vdW": -4.78, "RPBE": -3.24, "range": "1.88 eV, 42% of their mean size (0.35 eV without RPBE)", "signs": "agree"}, "formation_energy_eV": {"reaction": "Mo(solid) + HCl(g) + 2 H2O(g) → MoO2Cl* + 2.5 H2(g)", "rev-vdW-DF2": -2.99, "r²SCAN+rVV10": -3.17, "optB88-vdW": -3.31, "RPBE": -1.94, "range": "1.37 eV, 48% of their mean size (0.32 eV without RPBE)", "signs": "agree"}, "desorption": {"about": "Whole, by detailed balance with an ideal gas, assuming that every collision sticks with no barrier, on 15 sites a nm². It may react sooner. The adsorbate's atoms vibrate harmonically on a rigid slab, with imaginary modes and those under 50 cm⁻¹ raised to that, which understates the entropy of what is loosely bound.", "°C": [200, 300, 400], "rev-vdW-DF2_zero_point_change_on_adsorbing_eV": 0.04, "free_energy_of_adsorption_at_10_Pa_eV": {"rev-vdW-DF2": [-3.26, -2.95, -2.65], "r²SCAN+rVV10": [-3.61, -3.3, -3.0], "optB88-vdW": [-3.27, -2.96, -2.66], "RPBE": [-1.73, -1.43, -1.13]}, "log10_rate_constant_per_s": {"rev-vdW-DF2": [-30.9, -22.2, -16.1], "r²SCAN+rVV10": [-34.6, -25.3, -18.8], "optB88-vdW": [-31.0, -22.3, -16.2], "RPBE": [-14.6, -8.8, -4.7], "range": [20.0, 16.5, 14.1], "range_without_RPBE": [3.7, 3.1, 2.7]}}, "in_rev-vdW-DF2": {"bonded": "Mo to 2 Mo and 3 Si; O to 1 Si; O to 1 Mo and 1 Si", "bonds_to_the_slab_Å": {"Mo1–Si(s)": [2.46, 2.96, 3.1], "Mo1–Mo(s)": [2.79, 2.83], "O3–Si(s)": [1.68], "O4–Si(s)": [1.74], "O4–Mo(s)": [2.18]}, "own_bonds_Å": {"Mo1–Cl2": 2.28, "Mo1–O3": 1.94, "Mo1–O4": 1.98}, "bader_charge_e": -1.77, "bader_charges_e": {"Mo1": 1.34, "Cl2": -0.48, "O3": -1.31, "O4": -1.31}, "work_function_eV": {"clean": 5.07, "with_it": 5.22}, "d_band_centre_of_the_bonded_atoms_when_clean_eV": -0.19, "largest_move_of_a_slab_atom_Å": 0.51, "wavenumbers_cm-1": "60 82 112 147 190 259 331 381 405 485 594 622", "poses_and_their_eV_above_it_on_the_structures_mesh": [["Mo to 2 Mo and 3 Si; O to 1 Si; O to 1 Mo and 1 Si", 0.0], ["Mo to 2 Mo and 2 Si; O to 1 Mo and 1 Si (×2)", 0.03], ["Mo to 2 Mo and 3 Si; Cl to 1 Si; O to 1 Si; O to 1 Mo and 1 Si", 0.13]], "structure_Å": "Mo1 0.00 0.00 0.83; Cl2 0.99 0.86 2.70; O3 -0.93 -1.69 0.92; O4 -1.78 0.82 0.58; Mo(s) 0.58 -1.03 -1.74; Mo(s) -0.84 1.79 -1.14; Si(s) 1.65 1.16 -0.59; Si(s) -1.59 -2.30 -0.50; Si(s) 2.54 -1.32 0.09; Si(s) -3.38 0.31 0.12"}, "run_times": ["a search for a fragment's poses with the learned potential PET-MAD (64 atoms): 400 s on 16 vCPUs (AMD EPYC).", "relaxations with a learned potential, and not DFT (64 atoms): 26 s on one shared H100.", "rev-vdW-DF2 relaxation of a slab, 6 runs (60 to 64 atoms): 35 to 250 s each on 16 vCPUs (AMD EPYC, Intel Xeon).", "rev-vdW-DF2 single point on a slab, with a search for lower electronic states, 4 runs (60 to 64 atoms): 17 to 482 s each on 16 vCPUs (AMD EPYC).", "r²SCAN+rVV10 single point on a slab, with a search for lower electronic states, 2 runs (60 to 64 atoms): 61 to 163 s each on 16 vCPUs (AMD EPYC, Intel Xeon).", "optB88-vdW single point on a slab, with a search for lower electronic states, 2 runs (60 to 64 atoms): 26 to 101 s each on 16 vCPUs (AMD EPYC, Intel Xeon).", "RPBE single point on a slab, with a search for lower electronic states, 2 runs (60 to 64 atoms): 17 to 34 s each on 16 vCPUs (AMD EPYC, Intel Xeon).", "rev-vdW-DF2 force constants of an adsorbate by finite differences in the DFT code (64 atoms): 511 s on 16 vCPUs (Intel Xeon)."]}